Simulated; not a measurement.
{"formula": "Ca2FeZnN", "space_group": "P4/mmm", "property": "orbital make-up of the electronic states", "method": {"name": "r²SCAN, with Löwdin's projections of the states", "program": "our DFT code", "known_error": "In our tests on 61 crystals, our DFT code and VASP agreed within 0.05 eV on a centre and 1 point on a share nine times in ten, but another choice of orbitals often changes a share by 10 to 60% of itself, and typically moves a centre by 0.1 eV, or by 0.3 for an early metal's d and 0.7 for a metal's p."}, "notes": ["Our DFT code projects the states on free atoms' orbitals, made orthogonal by Löwdin's method, and our own script averages over energy, so counts and shares are approximate.", "A shell's centre is the mean energy of the middle 80% of its filled states, over all its element's atoms, and its marks are the means around their 10% and 90% points. Its count includes its share of the bonds, so a formally empty shell has one too.", "What a shell has below the lowest energy that is counted, as in the 2s bands of N, O and F, is left out, so its count can be short.", "In our tests against measurement (in arXiv:1505.05245 and arXiv:2007.11150), r²SCAN put the d states of Zn and Cd 1.6 to 3.2 eV too high.", "Energies are from the Fermi level, and states are counted down to −12 eV, or −17 for Zn 3d. A shell may have gaps between its marks, so its centre is a mean and needn't be a level. Weight in a distant band can pull a mark far out, and the centre too.", "Densities of states are of both spins, and are converged to about 5%, except beside narrow peaks and in dips. Those at the Fermi level are averaged over about 0.1 eV, so beside a steep edge they take in its tail.", "The rest of the states lies in shells that aren't named, such as most elements' outer s, or in no orbital, as between the atoms. Most metals' empty p shells aren't projected on, so their neighbours' counts and shares take in part of that weight.", "The empty d shell of Ca is projected on for the shares, and not for the counts.", "The d shell of Ca is wide enough to take in part of the neighbours' states, so its weight at the Fermi level can be too high.", "The remaining notes are on the crystal's structure and ground state.", "r²SCAN can give a metal moments that are too large, or that the real one lacks, and can choose the wrong order.", "r²SCAN puts the magnetic metals Cr, Fe and Co too low in energy beside many of their compounds, so this crystal's energy above the hull may be too high."], "values": {"filled_shells": {"Fe 3d": {"electrons_per_atom": 6.6, "centre_eV": -2.68, "lower_mark_eV": -5.1, "upper_mark_eV": -0.8}, "Zn 3d": {"electrons_per_atom": 10.0, "centre_eV": -7.32, "lower_mark_eV": -7.4, "upper_mark_eV": -7.3}, "N 2p": {"electrons_per_atom": 4.6, "centre_eV": -3.92, "lower_mark_eV": -5.8, "upper_mark_eV": -1.8}}, "states_at_the_fermi_level_per_eV_per_atom": 0.42, "mean_states_per_eV_per_atom_in_ranges_from_the_fermi_level": {"−1.5 to 0 eV": 0.46, "−0.3 to 0 eV": 0.53, "0 to 0.3 eV": 0.41, "0 to 1.5 eV": 0.46}, "shares_at_the_fermi_level_percent": {"Ca 3d": 43, "Fe 3d": 16, "N 2p": 3, "the rest": 37}, "states_at_the_fermi_level_per_eV_per_atom_of_its_element": {"Ca 3d": 0.45, "Fe 3d": 0.33, "Zn 3d": 0.004, "N 2p": 0.072}}, "structure": {"cell": {"a": 5.017, "c": 3.674}, "sites": [["Ca", "2e", 0, 0.5, 0.5], ["Fe", "1a", 0, 0, 0], ["Zn", "1c", 0.5, 0.5, 0], ["N", "1b", 0, 0, 0.5]], "relaxed_in": "r²SCAN", "starting_structure": "a calculated one from the Alexandria database"}, "ground_state": {"method": "r²SCAN", "program": "our DFT code", "energy_above_hull_meV_per_atom": 99, "magnetic_order": "antiferromagnetic"}, "notes_on_the_results": {"notes": ["Within 1.5 eV of the Fermi level the density of states, per eV and atom and averaged over about 0.1 eV, is highest (1.03) at −0.90 eV. It stays above half of that from −1.03 to −0.78 eV. Within 1.5 eV of the Fermi level it is lowest (0.19) at −1.15 eV."]}, "run_times": {"this_property": ["Our DFT code, r²SCAN single point with density of states, 2 runs (10 atoms, 7×7×7 k-mesh, 13×13×13 k-mesh for the density of states, spin-polarised): 13 to 33 s each on 16 vCPUs.", "Of these, the runs added for the analysis of the shells (methods run: r²SCAN) used 8.8 vCPU-minutes.", "Of these, the runs added for the analysis of the Fermi level (methods run: r²SCAN) used 3.5 vCPU-minutes.", "A calculation may also rest on runs that weren't added for it."]}}